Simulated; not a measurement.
{"series": "the reactions of one O vacancy (at O215, a vacancy of O) in a stack of amorphous Al₂O₃ on ZnO(11-20), by the reagent", "what_changes": "the reagent", "about": "These values are gathered from the members' own records, and the series may have further members that aren't given here. A pair of members is compared in the methods that have both. The methods disagree on it if two put it in opposite orders, each by more than any stated margin, and it's otherwise too close to tell if one is within that margin. Signs are counted likewise. A percentage is null where the mean size is within the margin. Agreement between methods doesn't show that they're right.", "quantities": [{"quantity": "the barrier from the start, in eV", "methods_and_checks": [{"for": ["H that leaves", "a proton that strips its H"], "about": "Plane-wave PAW DFT, with waves that fade out about a cutoff of 510 eV and end at 561, the one k-point (¼, ¼, ¼) and 0.01 eV of Gaussian smearing. A learned potential proposed each route, and r²SCAN and HSE06 each relaxed its ends and its elastic band, unless a member's note says otherwise. The other hybrids are single points on HSE06's path, and the other functionals on r²SCAN's. Each member has its own lowest route, so the partner atoms can differ, as well as what the series changes. A route has a start and an end. Each is this route's own local minimum, with the reactants or the products side by side, and their lowest form can lie well under it. Against 10 measured activation energies of H₂'s reaction with dangling bonds and of the H's loss, with zero-point terms, HSE06 was 0.35 eV off on average (16% of their size). That missed our marks, but beat predicting no change between like cases. The others' mean misses were: HISS 0.36 eV (17%), r²SCAN 0.39 eV (18%). At the Si and Ge of a channel, its barriers counted from H₂ in the gas were on average 0.33 eV too low (21%), and its energies to free an H atom 0.48 eV too high (18%). Some of the measured barriers count from H₂ dissolved in the oxide, which could move that first error by 0.1 eV (6%) either way. Those are all in Si, SiGe, SiC or SiO₂, and no other material's, passivant's or step's energy was checked. On amorphous Al₂O₃ on ZnO(11-20): The disorder of so small a cell leaves a built-in field of about 0.7 V/nm in the film, in HSE06, which shifts its levels with depth."}, {"for": ["H₂"], "about": "Plane-wave PAW DFT, with waves that fade out about a cutoff of 510 eV and end at 561, the one k-point (¼, ¼, ¼) and 0.01 eV of Gaussian smearing. A learned potential proposed each route, and r²SCAN and HSE06 each relaxed its ends and its elastic band, unless a member's note says otherwise. The other hybrids are single points on HSE06's path, and the other functionals on r²SCAN's. Each member has its own lowest route, so the partner atoms can differ, as well as what the series changes. A route has a start and an end. Each is this route's own local minimum, with the reactants or the products side by side, and their lowest form can lie well under it. A site alone was relaxed once from the clean stack's structure, with no search for lower forms. Against 10 measured activation energies of H₂'s reaction with dangling bonds and of the H's loss, with zero-point terms, HSE06 was 0.35 eV off on average (16% of their size). That missed our marks, but beat predicting no change between like cases. The others' mean misses were: HISS 0.36 eV (17%), r²SCAN 0.39 eV (18%). At the Si and Ge of a channel, its barriers counted from H₂ in the gas were on average 0.33 eV too low (21%), and its energies to free an H atom 0.48 eV too high (18%). Some of the measured barriers count from H₂ dissolved in the oxide, which could move that first error by 0.1 eV (6%) either way. Those are all in Si, SiGe, SiC or SiO₂, and no other material's, passivant's or step's energy was checked. On amorphous Al₂O₃ on ZnO(11-20): The disorder of so small a cell leaves a built-in field of about 0.7 V/nm in the film, in HSE06, which shifts its levels with depth."}], "members": [{"member": "H that leaves", "note": "The step is H in the O vacancy → the vacancy + H on a nearby anion, in a cell of charge +1. In r²SCAN another route's end, with the products placed otherwise, lies 0.45 eV under this one's, so the barrier from there is that much higher.", "HSE06": 2.98, "HISS": 3.12, "r²SCAN": 3.04}, {"member": "H₂", "note": "The step is the O vacancy + H₂ → 2 H on its cations.", "HSE06": 0.76, "HISS": 0.82, "r²SCAN": 0.65, "r²SCAN+rVV10": 0.65, "RPBE": 0.73}, {"member": "a proton that strips its H", "note": "The step is H in the O vacancy + H on a nearby anion → the vacancy + H₂, in a cell of charge +2. In r²SCAN another route's start, with the reactants placed otherwise, lies 0.19 eV under this one's, so the barrier from there is that much higher. The two paths differ in whether Al154–O180 changes, so some of the functionals' spread may come from that.", "HSE06": 0.24, "HISS": 0.3, "r²SCAN": 0.17}], "agreement": {"margin": 0.05, "all methods": {"on_each_member's_sign": {"agree": 3, "disagree": 0}, "on_each_pair's_order": {"agree": 3, "disagree": 0}}, "HISS against HSE06": {"on_each_member's_sign": {"agree": 3, "disagree": 0}, "on_each_pair's_order": {"agree": 3, "disagree": 0}, "mean_difference": 0.0867, "mean_absolute_difference_as_percent_of_the_mean_size": 6.5, "mean_absolute_difference_in_changes_between_members_as_percent_of_their_mean_size": 2.9}, "r²SCAN against HSE06": {"on_each_member's_sign": {"agree": 3, "disagree": 0}, "on_each_pair's_order": {"agree": 3, "disagree": 0}, "mean_difference": -0.04, "mean_absolute_difference_as_percent_of_the_mean_size": 6.0, "mean_absolute_difference_in_changes_between_members_as_percent_of_their_mean_size": 6.2}}}, {"quantity": "the reverse barrier, in eV", "methods_and_checks": [{"for": ["H that leaves", "a proton that strips its H"], "about": "Plane-wave PAW DFT, with waves that fade out about a cutoff of 510 eV and end at 561, the one k-point (¼, ¼, ¼) and 0.01 eV of Gaussian smearing. A learned potential proposed each route, and r²SCAN and HSE06 each relaxed its ends and its elastic band, unless a member's note says otherwise. The other hybrids are single points on HSE06's path, and the other functionals on r²SCAN's. Each member has its own lowest route, so the partner atoms can differ, as well as what the series changes. A route has a start and an end. Each is this route's own local minimum, with the reactants or the products side by side, and their lowest form can lie well under it. Against 10 measured activation energies of H₂'s reaction with dangling bonds and of the H's loss, with zero-point terms, HSE06 was 0.35 eV off on average (16% of their size). That missed our marks, but beat predicting no change between like cases. The others' mean misses were: HISS 0.36 eV (17%), r²SCAN 0.39 eV (18%). At the Si and Ge of a channel, its barriers counted from H₂ in the gas were on average 0.33 eV too low (21%), and its energies to free an H atom 0.48 eV too high (18%). Some of the measured barriers count from H₂ dissolved in the oxide, which could move that first error by 0.1 eV (6%) either way. Those are all in Si, SiGe, SiC or SiO₂, and no other material's, passivant's or step's energy was checked. On amorphous Al₂O₃ on ZnO(11-20): The disorder of so small a cell leaves a built-in field of about 0.7 V/nm in the film, in HSE06, which shifts its levels with depth."}, {"for": ["H₂"], "about": "Plane-wave PAW DFT, with waves that fade out about a cutoff of 510 eV and end at 561, the one k-point (¼, ¼, ¼) and 0.01 eV of Gaussian smearing. A learned potential proposed each route, and r²SCAN and HSE06 each relaxed its ends and its elastic band, unless a member's note says otherwise. The other hybrids are single points on HSE06's path, and the other functionals on r²SCAN's. Each member has its own lowest route, so the partner atoms can differ, as well as what the series changes. A route has a start and an end. Each is this route's own local minimum, with the reactants or the products side by side, and their lowest form can lie well under it. A site alone was relaxed once from the clean stack's structure, with no search for lower forms. Against 10 measured activation energies of H₂'s reaction with dangling bonds and of the H's loss, with zero-point terms, HSE06 was 0.35 eV off on average (16% of their size). That missed our marks, but beat predicting no change between like cases. The others' mean misses were: HISS 0.36 eV (17%), r²SCAN 0.39 eV (18%). At the Si and Ge of a channel, its barriers counted from H₂ in the gas were on average 0.33 eV too low (21%), and its energies to free an H atom 0.48 eV too high (18%). Some of the measured barriers count from H₂ dissolved in the oxide, which could move that first error by 0.1 eV (6%) either way. Those are all in Si, SiGe, SiC or SiO₂, and no other material's, passivant's or step's energy was checked. On amorphous Al₂O₃ on ZnO(11-20): The disorder of so small a cell leaves a built-in field of about 0.7 V/nm in the film, in HSE06, which shifts its levels with depth."}], "members": [{"member": "H that leaves", "note": "The step is H in the O vacancy → the vacancy + H on a nearby anion, in a cell of charge +1. In r²SCAN another route's end, with the products placed otherwise, lies 0.45 eV under this one's, so the barrier from there is that much higher.", "HSE06": 1.26, "HISS": 1.26, "r²SCAN": 1.15}, {"member": "H₂", "note": "The step is the O vacancy + H₂ → 2 H on its cations.", "HSE06": 1.8, "HISS": 2.02, "r²SCAN": 1.8, "r²SCAN+rVV10": 1.79, "RPBE": 1.71}, {"member": "a proton that strips its H", "note": "The step is H in the O vacancy + H on a nearby anion → the vacancy + H₂, in a cell of charge +2. In r²SCAN another route's start, with the reactants placed otherwise, lies 0.19 eV under this one's, so the barrier from there is that much higher. The two paths differ in whether Al154–O180 changes, so some of the functionals' spread may come from that.", "HSE06": 0.85, "HISS": 0.97, "r²SCAN": 0.84}], "agreement": {"margin": 0.05, "all methods": {"on_each_member's_sign": {"agree": 3, "disagree": 0}, "on_each_pair's_order": {"agree": 3, "disagree": 0}}, "HISS against HSE06": {"on_each_member's_sign": {"agree": 3, "disagree": 0}, "on_each_pair's_order": {"agree": 3, "disagree": 0}, "mean_difference": 0.113, "mean_absolute_difference_as_percent_of_the_mean_size": 8.7, "mean_absolute_difference_in_changes_between_members_as_percent_of_their_mean_size": 23.2}, "r²SCAN against HSE06": {"on_each_member's_sign": {"agree": 3, "disagree": 0}, "on_each_pair's_order": {"agree": 3, "disagree": 0}, "mean_difference": -0.04, "mean_absolute_difference_as_percent_of_the_mean_size": 3.1, "mean_absolute_difference_in_changes_between_members_as_percent_of_their_mean_size": 11.6}}}, {"quantity": "the reaction energy, in eV", "methods_and_checks": [{"for": ["H that leaves", "a proton that strips its H"], "about": "Plane-wave PAW DFT, with waves that fade out about a cutoff of 510 eV and end at 561, the one k-point (¼, ¼, ¼) and 0.01 eV of Gaussian smearing. A learned potential proposed each route, and r²SCAN and HSE06 each relaxed its ends and its elastic band, unless a member's note says otherwise. The other hybrids are single points on HSE06's path, and the other functionals on r²SCAN's. Each member has its own lowest route, so the partner atoms can differ, as well as what the series changes. A route has a start and an end. Each is this route's own local minimum, with the reactants or the products side by side, and their lowest form can lie well under it. Against 10 measured activation energies of H₂'s reaction with dangling bonds and of the H's loss, with zero-point terms, HSE06 was 0.35 eV off on average (16% of their size). That missed our marks, but beat predicting no change between like cases. The others' mean misses were: HISS 0.36 eV (17%), r²SCAN 0.39 eV (18%). At the Si and Ge of a channel, its barriers counted from H₂ in the gas were on average 0.33 eV too low (21%), and its energies to free an H atom 0.48 eV too high (18%). Some of the measured barriers count from H₂ dissolved in the oxide, which could move that first error by 0.1 eV (6%) either way. Those are all in Si, SiGe, SiC or SiO₂, and no other material's, passivant's or step's energy was checked. On amorphous Al₂O₃ on ZnO(11-20): The disorder of so small a cell leaves a built-in field of about 0.7 V/nm in the film, in HSE06, which shifts its levels with depth."}, {"for": ["H₂"], "about": "Plane-wave PAW DFT, with waves that fade out about a cutoff of 510 eV and end at 561, the one k-point (¼, ¼, ¼) and 0.01 eV of Gaussian smearing. A learned potential proposed each route, and r²SCAN and HSE06 each relaxed its ends and its elastic band, unless a member's note says otherwise. The other hybrids are single points on HSE06's path, and the other functionals on r²SCAN's. Each member has its own lowest route, so the partner atoms can differ, as well as what the series changes. A route has a start and an end. Each is this route's own local minimum, with the reactants or the products side by side, and their lowest form can lie well under it. A site alone was relaxed once from the clean stack's structure, with no search for lower forms. Against 10 measured activation energies of H₂'s reaction with dangling bonds and of the H's loss, with zero-point terms, HSE06 was 0.35 eV off on average (16% of their size). That missed our marks, but beat predicting no change between like cases. The others' mean misses were: HISS 0.36 eV (17%), r²SCAN 0.39 eV (18%). At the Si and Ge of a channel, its barriers counted from H₂ in the gas were on average 0.33 eV too low (21%), and its energies to free an H atom 0.48 eV too high (18%). Some of the measured barriers count from H₂ dissolved in the oxide, which could move that first error by 0.1 eV (6%) either way. Those are all in Si, SiGe, SiC or SiO₂, and no other material's, passivant's or step's energy was checked. On amorphous Al₂O₃ on ZnO(11-20): The disorder of so small a cell leaves a built-in field of about 0.7 V/nm in the film, in HSE06, which shifts its levels with depth."}], "members": [{"member": "H that leaves", "note": "The step is H in the O vacancy → the vacancy + H on a nearby anion, in a cell of charge +1. In r²SCAN another route's end, with the products placed otherwise, lies 0.45 eV under this one's, so the barrier from there is that much higher.", "HSE06": 1.72, "HISS": 1.85, "r²SCAN": 1.89}, {"member": "H₂", "note": "The step is the O vacancy + H₂ → 2 H on its cations.", "HSE06": -1.04, "HISS": -1.2, "r²SCAN": -1.15, "r²SCAN+rVV10": -1.14, "RPBE": -0.98}, {"member": "a proton that strips its H", "note": "The step is H in the O vacancy + H on a nearby anion → the vacancy + H₂, in a cell of charge +2. In r²SCAN another route's start, with the reactants placed otherwise, lies 0.19 eV under this one's, so the barrier from there is that much higher. The two paths differ in whether Al154–O180 changes, so some of the functionals' spread may come from that."}]}]}